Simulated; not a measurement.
{"formula": "Ta5Ru6Zn", "space_group": "Cmmm", "property": "Mössbauer parameters", "of": {"nucleus": "99Ru"}, "method": {"name": "r²SCAN", "program": "dft", "known_error": "In our tests its isomer shifts missed 11 measured ones by 0.06 mm/s on average, of a range of 1.9."}, "notes": ["The parameters are for atoms at rest. Velocities are for the γ ray of 89.4 keV. The coupling is eQVzz, for the excited level's tabulated quadrupole moment Q of +231 mb (Stone, IAEA, INDC(NDS)-0833, 2021). A site's number counts its element's sites in the structure's order.", "The isomer shift is against Ru metal, from the density at the nucleus by a straight line that is fitted to the measured shifts of 11 sites. Four of those are complex ions, which we calculated in salts of our own choice. We haven't compared this nucleus's calculated couplings with measured ones.", "Spin–orbit coupling is left out, which can move the gradients at and beside Ta. In our tests it moved some heavy elements' by next to nothing, and Bi's in Bi₂Se₃ by over half.", "Where the asymmetry is near 1, the signs and Vzz's axis say little."], "values": {"sites": {"Ru1": {"isomer_shift_mm_per_s": -0.14, "quadrupole_coupling_mm_per_s": 0.2, "Vzz_1e21_V_per_m2": 2.52, "asymmetry": 0.88, "Vzz_axis": "along c"}, "Ru2": {"isomer_shift_mm_per_s": -0.09, "quadrupole_coupling_mm_per_s": 0.12, "Vzz_1e21_V_per_m2": 1.53, "asymmetry": 0.58, "Vzz_axis": "at 57° to its shortest bond (to Ta)"}}, "mean_isomer_shift_mm_per_s": -0.11}, "structure": {"cell": {"a": 4.366, "b": 13.1, "c": 6.41}, "sites": [["Ta", "2a", 0, 0, 0], ["Ta", "4i", 0, 0.3328, 0], ["Ta", "4j", 0, 0.339, 0.5], ["Ru", "4l", 0, 0.5, 0.2525], ["Ru", "8n", 0, 0.168, 0.2578], ["Zn", "2d", 0, 0, 0.5]], "relaxed_in": "r²SCAN", "starting_structure": "a calculated one from the Alexandria database"}, "ground_state": {"method": "r²SCAN", "program": "dft", "energy_above_hull_meV_per_atom": 31, "magnetic_order": "none"}, "notes_on_the_results": {"notes": ["By Löwdin's projections, Ru1's d orbitals hold 7.44 electrons, and dxy + dx²−y² − (dxz + dyz)/2 − dz² is 0.00, with z along the axis of Vzz; Ru2's d orbitals hold 7.38 electrons, and dxy + dx²−y² − (dxz + dyz)/2 − dz² is −0.02, with z along the axis of Vzz. These counts move charge from anions to cations, so they compare only between sites with like neighbours, and to about 0.03 electron. A positive imbalance makes Vzz more positive, but uneven p orbitals, which aren't counted, often outweigh it."]}, "run_times": {"this_property": ["r²SCAN single point with electric field gradients (12 atoms, 1,050 k-points): 20 s on 16 vCPUs (AMD EPYC).", "r²SCAN single point with electric field gradients (12 atoms, 480 k-points): 45 s on 4 vCPUs (AMD EPYC).", "r²SCAN single point (12 atoms, 480 k-points): 59 s on 4 vCPUs (AMD EPYC).", "Together these used 12 vCPU-minutes."]}}